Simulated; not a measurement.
{"material": "amorphous SiO₂/largely crystalline HfO₂ with an oxide layer of 75% Te and 25% Sr", "family": "dipole layers between amorphous silica and largely crystalline hafnia", "design": {"dopant": "Sr", "codopant": "Te", "share": 75}, "added_cations_1e14_per_cm2": {"Sr": 1.81, "Te": 5.44}, "method": "Learned potentials made this structure. NEP89 quenched the two films, and PET-MAD relaxed them, and then, with every mass set to 25 u, melted the middle of the stack at 5000 K, held it at 3200 K for 4.5 ps, cooled it to 1400 K in 9 ps and then to 100 K, and relaxed it. r²SCAN at 500 eV (PAW, Γ point, dipole correction) then relaxed it for up to 12 steps, towards 0.12 eV/Å. Atoms tagged 0 stayed where the potentials put them, and those tagged 2 moved as one body. The undoped stacks' and crystalline oxides' values were calculated beforehand in the DFT code, with the same PAW files. A threshold shift is the vacuum step of a blank, which is the same stack with a layer of HfO₂, less this stack's.", "check_against_measurements": "This method missed its check: for six elements, differences between mean shifts were 0.32 V off, where 0.25 was allowed and predicting no change gives 0.44. That supports a large change's direction, and not its size. The other quantities are unchecked. Measured with Sr alone, in other stacks: the most negative of five caps of unknown dose (Kirsch et al., Applied Physics Letters, 2008), whose shifts were 0.25 to 0.6 V in size (Sivasubramani et al., VLSI Symposium 2007). No measured shift was compared for Te.", "limits": "There is no silicon channel, gate metal or fixed charge, and the layer was put at the interface by hand. The potentials have no explicit long-range electrostatics. PET-MAD's energies favour large dipoles more than r²SCAN's do, so it probably exaggerates differences between layers. The slab's free faces can set its gap. The melt's height is fixed by an assumed volume for each oxide, which the added thickness mostly repeats.", "note": "This is one small glass. Its step scatters from glass to glass by 0.6 to 1.2 V, depending on the layer, so only the mean of many is a prediction. A state's shares are as the DFT code divides it among the atoms, and another division would give other shares.", "zero_of_the_shifts": "The blank only adds HfO₂ to HfO₂, which should shift nothing, yet its vacuum step lies 0.26 ± 0.05 V from that of the stack with no layer, for an unknown cause. So the zero of these shifts is unsure by about that much, and those from the blank were mostly more negative than the measured ones.", "threshold_shift_of_all_cells_V": {"mean": -0.873, "standard_error": 0.079, "cells": 127, "mean_from_the_stack_with_no_layer": -0.61}, "r2SCAN": {"vacuum_step_hafnia_less_silica_eV": -2.038, "slab_gap_eV": 2.848, "highest_filled_state_shares": {"O": 0.92, "Si": 0.03, "Hf": 0.01, "Te": 0.04, "Sr": 0.01}, "lowest_empty_state_shares": {"O": 0.43, "Si": 0.0, "Hf": 0.08, "Te": 0.49, "Sr": 0.0}, "threshold_shift_V": 0.808, "largest_force_left_eV_per_angstrom": 0.179, "dopants": {"Sr": {"effective_coordination_number": 4.52, "oxygen_bond_angstrom": 2.522, "share_of_its_oxygens_on_Si": 0.62, "share_of_its_oxygens_on_Hf": 0.12}, "Te": {"effective_coordination_number": 2.99, "oxygen_bond_angstrom": 1.898, "share_of_its_oxygens_on_Si": 0.12, "share_of_its_oxygens_on_Hf": 0.62}}, "Si_O_Si_bridges": 44, "oxygens_on_one_Si": 8, "O_O_bonds": 0}, "structure_from_the_learned_potentials": {"cell_angstrom": [10.5, 10.5, 30.0], "elements": "O Si O O Si Si O O O O O Si O Si O Si O O Si O O O O Si Si O Si O Si O Si O O O Si Si O O Si O O O Si O Si O Si Si Si O O O Si Si O O O Si O O O O O O O Si O O O O O O O O O Hf Hf O O O O O O O O Hf O O O O O O O Hf O O O O O O Hf Hf O O O O Hf O Hf Hf O O O Hf Hf O O O O Hf O O O Hf O Hf O O O Hf Hf Hf O Hf O Hf O Hf Hf Hf Hf O O Hf O O O Te O Te Sr O O O Te O O Te O Te O Te Sr O O O", "tags": "1000001100100110001011011011110010101011100100010011000011100010000010102122111222221221122212122111122111111221111212211121222222222211112211111111111111111111111111", "positions_angstrom": [[8.35, 9.479, 9.635], [5.124, 1.172, 6.245], [5.323, 3.706, 8.583], [8.865, 1.651, 5.948], [7.66, 2.62, 6.467], [10.136, 1.412, 6.918], [8.464, 4.203, 15.669], [3.764, 0.447, 10.265], [8.237, 4.099, 6.215], [4.528, 6.225, 8.589], [10.204, 9.268, 11.789], [8.641, 9.618, 8.075], [7.549, 8.554, 5.224], [3.389, 1.05, 11.695], [2.924, 2.591, 11.599], [0.167, 6.698, 8.609], [8.772, 8.165, 7.373], [3.753, 8.69, 9.05], [2.812, 9.934, 9.409], [9.89, 0.076, 7.797], [2.307, 5.951, 14.687], [4.836, 1.079, 12.495], [0.75, 8.021, 7.813], [9.848, 7.685, 11.6], [0.684, 0.003, 11.347], [2.434, 0.303, 8.109], [7.306, 8.687, 10.606], [8.17, 7.69, 11.519], [2.214, 3.869, 10.954], [3.296, 4.521, 9.984], [5.025, 7.752, 8.634], [9.002, 6.321, 5.405], [6.135, 1.789, 10.299], [10.246, 2.674, 7.947], [8.998, 2.214, 12.077], [6.013, 2.256, 8.78], [0.6, 1.082, 10.044], [3.163, 4.462, 7.186], [10.376, 2.452, 9.612], [7.923, 4.056, 18.392], [6.515, 9.832, 11.44], [3.552, 1.296, 5.865], [1.809, 5.321, 6.884], [2.113, 0.262, 12.315], [9.44, 5.14, 6.433], [1.423, 5.681, 8.437], [2.34, 0.419, 6.499], [7.753, 3.474, 16.861], [8.935, 7.883, 5.765], [7.305, 10.165, 7.351], [1.607, 9.434, 10.31], [8.939, 3.59, 12.877], [4.047, 4.688, 8.578], [1.264, 8.144, 6.264], [5.156, 1.198, 7.883], [0.493, 4.634, 6.163], [6.196, 7.883, 9.743], [6.249, 0.898, 11.649], [8.978, 2.498, 10.438], [9.471, 5.82, 7.911], [0.996, 1.225, 6.094], [10.416, 8.448, 5.36], [10.385, 6.806, 12.789], [2.024, 6.709, 6.017], [6.22, 2.295, 5.755], [6.49, 9.203, 6.302], [7.465, 2.416, 8.071], [5.609, 8.139, 7.158], [10.303, 7.089, 10.11], [2.268, 9.375, 5.977], [0.823, 3.643, 10.208], [5.518, 10.246, 5.568], [4.292, 5.065, 24.726], [2.864, 5.022, 20.586], [6.776, 10.314, 22.959], [8.251, 3.314, 24.346], [9.233, 6.848, 20.65], [5.418, 8.519, 21.108], [6.169, 3.426, 16.403], [1.526, 3.311, 22.96], [4.294, 8.563, 24.723], [6.773, 3.315, 22.963], [9.499, 3.323, 22.758], [4.294, 1.564, 24.723], [1.52, 0.048, 15.086], [5.661, 5.065, 23.253], [4.252, 10.316, 22.766], [5.372, 5.059, 21.145], [8.129, 1.85, 17.264], [1.526, 6.811, 22.962], [1.852, 1.559, 24.773], [9.546, 1.566, 24.712], [0.076, 1.573, 21.094], [0.413, 5.061, 23.245], [4.684, 5.303, 13.246], [7.106, 8.565, 24.774], [1.851, 5.059, 24.775], [0.264, 3.4, 19.181], [2.781, 1.64, 20.928], [5.308, 1.524, 21.055], [1.397, 1.58, 19.369], [0.416, 8.56, 23.243], [4.248, 6.816, 22.768], [8.113, 5.009, 20.863], [6.1, 8.793, 17.186], [2.557, 10.348, 19.164], [4.298, 3.155, 17.168], [1.25, 8.836, 17.26], [6.608, 8.44, 19.398], [0.416, 1.56, 23.242], [7.107, 1.563, 24.773], [2.84, 8.514, 20.868], [7.764, 10.188, 18.995], [9.235, 10.303, 20.65], [4.078, 3.244, 20.607], [1.852, 8.562, 24.774], [1.16, 1.316, 17.363], [6.775, 6.814, 22.964], [1.529, 10.312, 22.957], [1.329, 5.171, 19.255], [10.226, 1.186, 12.37], [8.109, 8.597, 20.861], [9.545, 5.066, 24.719], [9.409, 3.427, 20.666], [9.546, 8.562, 24.714], [8.252, 6.812, 24.347], [4.246, 3.319, 22.768], [9.499, 6.815, 22.758], [7.104, 5.064, 24.776], [2.997, 3.31, 24.352], [8.253, 10.312, 24.344], [5.664, 1.563, 23.252], [9.502, 10.315, 22.758], [2.999, 10.31, 24.349], [0.118, 8.622, 21.091], [6.62, 5.185, 19.484], [0.008, 10.294, 19.145], [3.968, 6.811, 20.639], [2.998, 6.81, 24.352], [5.664, 8.564, 23.251], [3.897, 10.388, 20.745], [5.135, 1.096, 17.068], [0.154, 5.113, 21.088], [1.378, 8.612, 19.386], [0.445, 2.763, 15.077], [8.222, 1.772, 20.283], [7.842, 6.844, 19.094], [2.785, 6.471, 16.644], [7.455, 1.596, 12.49], [4.546, 9.825, 17.247], [6.739, 3.837, 13.849], [1.356, 5.374, 17.151], [1.974, 4.848, 12.261], [5.35, 3.585, 19.026], [1.884, 1.89, 14.419], [5.05, 9.952, 19.109], [2.671, 6.937, 18.852], [3.129, 6.226, 12.962], [3.216, 2.484, 15.681], [0.317, 10.353, 16.592], [2.894, 3.008, 18.765], [6.99, 1.427, 18.794], [10.307, 4.987, 14.287], [0.15, 6.852, 19.225], [5.332, 6.778, 19.16], [4.074, 5.144, 16.854]]}, "structure_after_r2SCAN": {"cell_angstrom": [10.5, 10.5, 30.0], "elements": "O Si O O Si Si O O O O O Si O Si O Si O O Si O O O O Si Si O Si O Si O Si O O O Si Si O O Si O O O Si O Si O Si Si Si O O O Si Si O O O Si O O O O O O O Si O O O O O O O O O Hf Hf O O O O O O O O Hf O O O O O O O Hf O O O O O O Hf Hf O O O O Hf O Hf Hf O O O Hf Hf O O O O Hf O O O Hf O Hf O O O Hf Hf Hf O Hf O Hf O Hf Hf Hf Hf O O Hf O O O Te O Te Sr O O O Te O O Te O Te O Te Sr O O O", "tags": "1000001100100110001011011011110010101011100100010011000011100010000010102122111222221221122212122111122111111221111212211121222222222211112211111111111111111111111111", "positions_angstrom": [[8.339, 9.498, 9.641], [5.124, 1.172, 6.245], [5.323, 3.706, 8.583], [8.865, 1.651, 5.948], [7.66, 2.62, 6.467], [10.136, 1.412, 6.918], [7.59, 4.567, 15.359], [3.726, 0.492, 10.292], [8.237, 4.099, 6.215], [4.528, 6.225, 8.589], [10.167, 9.397, 11.795], [8.641, 9.618, 8.075], [7.549, 8.554, 5.224], [3.374, 1.127, 11.716], [2.959, 2.68, 11.64], [0.167, 6.698, 8.609], [8.772, 8.165, 7.373], [3.753, 8.69, 9.05], [2.834, 9.947, 9.408], [9.89, 0.076, 7.797], [1.743, 6.085, 14.699], [4.822, 1.118, 12.508], [0.75, 8.021, 7.813], [9.858, 7.791, 11.564], [0.729, 0.026, 11.31], [2.434, 0.303, 8.109], [7.289, 8.706, 10.6], [8.188, 7.751, 11.542], [2.189, 3.919, 10.953], [3.292, 4.545, 9.99], [5.025, 7.752, 8.634], [9.002, 6.321, 5.405], [6.109, 1.786, 10.302], [10.246, 2.674, 7.947], [8.856, 2.384, 12.061], [6.013, 2.256, 8.78], [0.534, 1.076, 10.058], [3.163, 4.462, 7.186], [10.339, 2.463, 9.606], [6.918, 4.937, 17.967], [6.453, 9.818, 11.439], [3.552, 1.296, 5.865], [1.809, 5.321, 6.884], [2.063, 0.381, 12.337], [9.44, 5.14, 6.433], [1.423, 5.681, 8.437], [2.34, 0.419, 6.499], [6.791, 4.055, 16.621], [8.935, 7.883, 5.765], [7.305, 10.165, 7.351], [1.642, 9.445, 10.346], [8.565, 3.816, 12.699], [4.047, 4.688, 8.578], [1.264, 8.144, 6.264], [5.156, 1.198, 7.883], [0.493, 4.634, 6.163], [6.208, 7.874, 9.736], [6.227, 0.893, 11.65], [8.937, 2.544, 10.408], [9.471, 5.82, 7.911], [0.996, 1.225, 6.094], [10.416, 8.448, 5.36], [10.49, 6.945, 12.751], [2.024, 6.709, 6.017], [6.22, 2.295, 5.755], [6.49, 9.203, 6.302], [7.465, 2.416, 8.071], [5.609, 8.139, 7.158], [10.299, 7.158, 10.099], [2.268, 9.375, 5.977], [0.842, 3.608, 10.163], [5.518, 10.246, 5.568], [3.363, 5.65, 24.679], [1.974, 5.568, 20.473], [5.848, 10.899, 22.911], [7.323, 3.899, 24.298], [8.32, 7.438, 20.588], [4.504, 9.114, 21.07], [5.242, 3.859, 16.127], [0.598, 3.896, 22.912], [3.365, 9.148, 24.676], [5.845, 3.9, 22.916], [8.57, 3.908, 22.711], [3.366, 2.149, 24.676], [1.047, 0.519, 15.09], [4.733, 5.65, 23.206], [3.323, 10.901, 22.719], [4.472, 5.633, 21.062], [7.242, 2.512, 17.238], [0.598, 7.396, 22.915], [0.923, 2.144, 24.726], [8.618, 2.151, 24.664], [-0.838, 2.158, 21.057], [-0.516, 5.646, 23.198], [4.171, 5.644, 13.254], [6.177, 9.15, 24.727], [0.922, 5.644, 24.728], [-0.572, 3.986, 19.142], [1.878, 2.204, 20.882], [4.42, 2.092, 21.014], [0.531, 2.141, 19.296], [-0.513, 9.145, 23.195], [3.319, 7.401, 22.72], [7.236, 5.536, 20.676], [5.237, 9.391, 17.169], [1.699, 10.907, 19.084], [3.401, 3.629, 17.003], [0.322, 9.436, 17.182], [5.725, 9.052, 19.368], [-0.512, 2.145, 23.194], [6.178, 2.148, 24.726], [1.925, 9.086, 20.807], [6.912, 10.791, 18.966], [8.36, 10.889, 20.598], [3.233, 3.794, 20.505], [0.923, 9.147, 24.726], [0.313, 1.87, 17.302], [5.847, 7.399, 22.916], [0.6, 10.896, 22.909], [0.432, 5.796, 19.182], [10.179, 1.463, 12.448], [7.205, 9.195, 20.843], [8.616, 5.651, 24.672], [8.583, 4.004, 20.646], [8.618, 9.148, 24.667], [7.324, 7.397, 24.299], [3.318, 3.904, 22.721], [8.57, 7.4, 22.71], [6.176, 5.649, 24.729], [2.068, 3.895, 24.305], [7.324, 10.897, 24.296], [4.735, 2.148, 23.204], [8.574, 10.9, 22.71], [2.07, 10.895, 24.302], [-0.796, 9.201, 21.03], [5.726, 5.783, 19.326], [-0.843, 10.9, 19.136], [3.066, 7.376, 20.569], [2.07, 7.395, 24.305], [4.736, 9.149, 23.204], [2.994, 10.948, 20.695], [4.104, 1.59, 16.929], [-0.736, 5.72, 21.043], [0.476, 9.202, 19.298], [-0.386, 2.867, 14.92], [7.318, 2.459, 20.134], [6.949, 7.477, 19.059], [1.978, 6.902, 16.526], [7.439, 1.558, 12.474], [3.631, 10.323, 17.23], [6.129, 4.026, 13.514], [0.52, 5.866, 17.07], [1.749, 4.877, 12.204], [4.553, 4.088, 18.939], [1.153, 2.262, 14.168], [4.166, 10.548, 19.063], [1.763, 7.52, 18.786], [2.545, 6.444, 12.966], [2.275, 3.176, 15.493], [-0.418, 10.97, 16.359], [2.108, 3.453, 18.681], [6.109, 2.009, 18.7], [9.674, 5.203, 14.33], [-0.766, 7.441, 19.156], [4.435, 7.393, 19.107], [3.284, 5.688, 17.003]]}, "run_times": ["melt and quench of 2 cells with the learned potential PET-MAD, 64 runs (166 atoms): 2,461 to 4,590 s each on 4 vCPUs (AMD EPYC, Intel Xeon).", "r²SCAN relaxation, 128 runs (166 atoms): 135 to 1,340 s each on 16 vCPUs (AMD EPYC, Intel Xeon).", "HSE06 single point, 3 runs (166 atoms): 553 to 999 s each on 16 vCPUs (AMD EPYC, Intel Xeon)."]}